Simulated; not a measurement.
{"formula": "YTa2Si2", "space_group": "I4/mmm", "property": "relaxed structure and formation energy", "method": {"name": "r²SCAN", "program": "dft", "known_error": "On alloys and other crystals with few anions or none in our tests, it missed measured formation enthalpies by 0.05 eV per atom and volumes by 1.5% on average. Its competing phases and elements may have used any of our builds. Put on one zero, their energies agreed within 0.13 meV per atom in nine of ten, but about one magnetic run in fifty ended in another state."}, "notes": ["A learned potential took the relaxation's first steps, and DFT finished it. No distortion of lower symmetry was looked for, except any that an order of spins or orbitals brings, so the crystal may be unstable against one.", "The values with spin–orbit coupling rest on a further run, with no atom moved. All the others leave it out.", "The hull is built from a list of measured and predicted phases of these elements, in the same method. Most of those were relaxed by a learned potential and then loosely by DFT, which in a few left the potential's cell as it was.", "In our tests the cohesive energies of 22 transition metals missed by 0.4 eV per atom on average, and a compound carries its elements' errors in proportion.", "The states at the Fermi level are averaged over about 0.1 eV.", "The formation energy is relative to hcp Y (ferromagnetic in r²SCAN, unlike the real metal; the moments lower that metal by about 40 meV per Y atom), bcc Ta and diamond Si.", "Our list of phases has no other structure of this formula, so none was compared."], "values": {"formation_energy_eV_per_atom": -0.686, "energy_above_hull_meV_per_atom": 56, "cohesive_energy_eV_per_atom": 6.56, "band_gap_eV": 0.0, "states_at_fermi_level_per_eV_per_atom": 0.31, "unenhanced_sommerfeld_coefficient_mJ_per_K2_per_mol_of_atoms": 0.74, "density_g_per_cm3": 9.01, "volume_Å3_per_atom": 18.68, "magnetic_order": "none", "formation_energy_with_spin_orbit_eV_per_atom": -0.686, "band_gap_with_spin_orbit_eV": 0.0, "states_at_fermi_level_with_spin_orbit_per_eV_per_atom": 0.33, "dimensions_of_bonding": 3, "is_polar": false, "nearest_neighbours_Å": {"Si–Si": 2.38, "Ta–Si": 2.64, "Y–Si": 3.08}, "neighbours": {"Y": "8 Si at 3.08 Å and 8 Ta at 3.53 Å", "Ta": "4 Si at 2.64 Å, 4 Ta at 2.84 Å and 4 Y at 3.53 Å", "Si": "1 Si at 2.38 Å, 4 Ta at 2.64 Å and 4 Y at 3.08 Å"}, "lowest_mixture_of_other_formulas": [{"formula": "Y2Ta3Si4", "space_group": "P2_1/c", "share_of_atoms": 0.514, "formation_energy_eV_per_atom": -0.805, "structure_is_from": "Alexandria"}, {"formula": "YTaSi", "space_group": "P4/nmm", "share_of_atoms": 0.257, "formation_energy_eV_per_atom": -0.681, "structure_is_from": "OQMD"}, {"formula": "Ta5Si3", "space_group": "I4/mcm", "share_of_atoms": 0.229, "formation_energy_eV_per_atom": -0.669, "structure_is_from": "the Materials Project"}], "energy_above_that_mixture_meV_per_atom": 56}, "structure": {"cell": {"a": 4.012, "c": 11.608}, "sites": [["Y", "2a", 0, 0, 0], ["Ta", "4d", 0, 0.5, 0.25], ["Si", "4e", 0, 0, 0.3974]], "relaxed_in": "r²SCAN", "before_relaxation": {"source": "a calculated one from the Open Quantum Materials Database", "space_group": "I4/mmm", "cell": {"a": 4.022, "c": 11.638}, "sites": [["Y", "2a", 0, 0, 0], ["Ta", "4d", 0, 0.5, 0.25], ["Si", "4e", 0, 0, 0.3977]]}}, "notes_on_the_results": {"notes": ["No lower state came from starting with parallel spins."]}, "run_times": {"relaxation_and_ground_state": ["The learned potential PET-MAD, first guess at the structure, which DFT may not use (5 atoms): 10 s on 4 vCPUs (Intel Xeon).", "r²SCAN single point, 5 runs (5 atoms): from 7 s (400 k-points, light settings) to 10 s (400 k-points, spin-polarised, light settings) on 4 vCPUs (AMD EPYC), summing to 43 s.", "r²SCAN relaxation (5 atoms, 400 k-points, 6 steps): 12 s on 4 vCPUs (AMD EPYC).", "r²SCAN single point with band energies (5 atoms, 512 k-points, bands at 187 k-points): 14 s on 4 vCPUs (AMD EPYC).", "r²SCAN single point with density of states (5 atoms, 243 k-points, 1,944-point k-mesh for the density of states): 9 s on 4 vCPUs (AMD EPYC).", "r²SCAN+SOC single point with density of states (5 atoms, 243 k-points, 1,944-point k-mesh for the density of states): 12 s on 16 vCPUs (AMD EPYC).", "Together these used 9.1 vCPU-minutes."]}}